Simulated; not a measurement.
{"formula": "LiSr2(CN2)Br3", "space_group": "Fd-3m", "property": "point defect", "of": {"defect": "N on Br's site"}, "method": {"name": "r²SCAN supercell at one k-point, searched from several starting structures in PBEsol, corrected for its size, and set against HSE06's band edges", "program": "VASP 6.6.1, with our DFT code for the band edges and the permittivity, and pydefect 0.10.1 for the correction"}, "notes": ["The remaining notes are on the crystal's structure and ground state.", "The gap in r²SCAN is typically 20 to 30% too narrow, by our tests."], "caution": "Some of these results are doubtful; see the notes after them.", "structure": {"origin_choice": 2, "cell": {"a": 14.632}, "sites": [["Li", "16c", 0, 0, 0], ["Sr", "32e", 0.2783, 0.2783, 0.2783], ["C", "16d", 0.5, 0.5, 0.5], ["N", "32e", 0.4517, 0.4517, 0.4517], ["Br", "48f", 0.3211, 0.125, 0.125]], "relaxed_in": "r²SCAN", "starting_structure": "a calculated one from the Materials Project"}, "values": {"stable_charges": null, "transition_levels": null, "formation_energy_with_fermi_level_at_valence_band_top_eV": null, "formation_energy_with_fermi_level_in_mid_gap_eV": null}, "ground_state": {"method": "r²SCAN", "program": "our DFT code", "energy_above_hull_meV_per_atom": 0, "magnetic_order": "none"}, "notes_on_the_results": {"notes": ["Charges from +4 to −2 were calculated, in a supercell of 72 atoms whose images lie 10.3 Å apart. There, at one mean-value k-point, away from Γ, VASP relaxed 24 defect structures with PBEsol, and then, with r²SCAN, the best at each charge that the defect held. A relaxation stops, often at its first step in the second functional, once it is predicted to gain under 4 meV more in the first or 8 meV in the second, and that gain is counted. One that runs out of steps may have up to 50 meV left. The size correction (after Kumagai and Oba) uses a static permittivity of 12.5.", "The band edges are HSE06's, by our DFT code, 5.2 eV apart. Aligned by the mean electrostatic potential, HSE06's valence-band top lies 0.56 eV below r²SCAN's, and its conduction-band bottom 0.04 eV below r²SCAN's, whose gap is 4.70 eV with the supercell's settings. Unless it is said below, a deep level stays put while those edges move, so its depth changes by that edge's shift.", "The defect's levels aren't settled, since at a charge of +4 and +2 a run didn't finish or didn't settle.", "The study goes on without counting those runs of the defect, so none of the numbers below is settled. As the Fermi level rises through the gap, the defect's charge goes from +4 to +3, then +2, then +1, then 0, then −1, then −2. (+4/+3) lies 0.02 eV above the valence-band top and 5.20 eV below the conduction-band bottom. (+3/+2) lies 1.42 eV above the valence-band top and 3.80 eV below the conduction-band bottom. (+2/+1) lies 1.66 eV above the valence-band top and 3.56 eV below the conduction-band bottom. (+1/0) lies 2.07 eV above the valence-band top and 3.16 eV below the conduction-band bottom. (0/−1) isn't settled: it comes out 2.46 eV above the valence-band top and 2.76 eV below the conduction-band bottom, but would move towards the trapped hole's level by as much as that one is too deep. The crossing (0/−2) doesn't depend on that, and lies 2.91 eV above the valence-band top. (−1/−2) lies 3.35 eV above the valence-band top and 1.87 eV below the conduction-band bottom: its hole traps itself on a single N (one with 2 Li and 3 Sr neighbours). That comes from the closed shell's own orbital, counted from the band edge, which avoids the self-interaction that spreads such a carrier. This level moves with that edge, so HSE06's shift is no part of its depth.", "At a charge of −2, it has 2 Li at 1.88 to 1.91 Å and 4 Sr at 2.40 to 3.76 Å, where Br had 2 Li at 2.79 Å and 4 Sr at 3.23 to 3.63 Å, and 2 Li atoms have moved 1.1 to 1.3 Å towards the defect's site. At a charge of 0, it has 1 C at 1.37 Å and 3 Sr at 2.56 to 3.18 Å, where Br had 2 Li at 2.79 Å and 4 Sr at 3.23 to 3.63 Å (of which 2 Li are now 4.20 Å away and 1 Sr is now 4.93 Å away), and lies 2.1 Å off the site. At a charge of +1, with one unpaired electron and 87% of the atoms' spin on two N, it has 1 C at 1.40 Å, 1 N at 1.48 Å and 2 Sr at 2.69 Å, where Br had 2 Li at 2.79 Å and 4 Sr at 3.23 to 3.63 Å (of which 2 Li are now 4.37 Å away and 2 Sr are now 3.47 to 5.09 Å away), and lies 2.2 Å off the site. At a charge of +2, it has 2 N at 1.49 Å and 2 Sr at 2.57 Å, where Br had 2 Li at 2.79 Å and 4 Sr at 3.23 to 3.63 Å (of which 2 Li are now 4.36 Å away and 2 Sr are now 4.30 Å away), and lies 2.1 Å off the site. At a charge of +3, with one unpaired electron and 58% of the atoms' spin on one N, it has 2 N at 1.40 Å and 2 Sr at 2.77 Å, where Br had 2 Li at 2.79 Å and 4 Sr at 3.23 to 3.63 Å (of which 2 Li are now 4.32 Å away and 2 Sr are now 4.33 Å away), and lies 2.0 Å off the site. At a charge of −1 the defect has the trapped hole. 77% of its orbital is on one N, with 6% on one Li nearby. The N's 2 bonds to Li, of 1.88 to 1.91 Å, lengthen by 0.07 Å, and its 3 bonds to Sr, of 2.40 to 3.04 Å, lengthen by between 0.04 and 0.43 Å.", "Formation energy, not settled: 3.52 eV with the Fermi level in mid-gap (−1.50 eV at the valence-band top and −0.96 eV at the conduction-band bottom), under the conditions of growth that favour the defect most, with chemical potentials, counted from the elements at 0 K, of −1.03 eV for N and −3.27 eV for Br, in equilibrium with N₂ gas at 1000 K and 1 bar, solid Sr₂(CN₂)Br₂ from OQMD, solid Sr₂NBr from the Materials Project and solid Li₂CN₂ from the Materials Project. Under the conditions that favour it least, it costs 0.77 eV more. Where the energy is below zero, the defect would form until it had moved the Fermi level.", "At a charge of +1 the defect can capture an electron from the conduction-band bottom, which frees 3.16 eV. Its luminescence isn't settled, since its levels aren't, so these numbers are only for information. The atoms then move, by 5.0 amu^½ Å in mass-weighted distance, and give 1.45 eV to phonons, so the emission peaks at 1.70 eV. Of that relaxation, 0.33 eV is the correction for the cell's size, mostly for the ions' polarisation beyond it. The motion and its forces are only those within the cell. By the forces that set off that motion, the phonons' mean energy is 83 meV, and so the Huang–Rhys factor is 18. That makes the band 0.82 eV wide at half its height in the cold, and 0.85 eV at 300 K. The two states' parabolas cross 0.50 eV up, which is the classical barrier to capture without light. Any error in HSE06's gap passes into these energies.", "At a charge of +4 and +2 at least one starting structure didn't settle, or rearranged the whole cell, and is left out. That near the valence-band top, and at so high a charge, (+4/+3) may not lie in the gap at all, given the error of the correction for the cell's size.", "No charge more positive than +4 was calculated, though it may reach one, so a level may be missing, and the formation energy too high. At a charge of 0, +1, +2 and +3 it has moved so far that it is really an interstitial beside a vacancy. Only the nearest neighbours are listed, so longer bonds may be left out."], "on_the_method": {"known_error": "This sort of defect wasn't checked systematically, but donors' levels deeper than 0.1 eV were 0.4 eV from measured ones on average, and anion vacancies' 0.6 eV; formation energies were 0.5 eV off for Schottky and Frenkel pairs, nearly all in halides, and a like calculation of neutral oxygen vacancies was 0.8 eV off."}}, "run_times": {"this_property": ["Our DFT code, r²SCAN single point (36 atoms, 16 k-points): 15 s on 4 vCPUs (Intel Xeon).", "Our DFT code, HSE06 single point (36 atoms, 2×2×2 k-mesh): 86 s on 16 vCPUs (Intel Xeon).", "Our DFT code, r²SCAN single point with band energies (36 atoms, 3×3×3 k-mesh, bands at 4 k-points): 48 s on 4 vCPUs (Intel Xeon).", "Our DFT code, r²SCAN DFPT Γ-point phonons, permittivity and Born charges with their ground state (36 atoms, 16 k-points, further k-points of its own for the field's response): 2.1 min on 16 vCPUs (Intel Xeon).", "pydefect, finite-size charge corrections, 35 runs: 2 to 5 s each on 4 vCPUs, summing to 92 s.", "Its runs, timed or not, include those on the perfect crystal, and any on an element, but not those behind its hull of competing phases."]}}